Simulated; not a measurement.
{"formula": "La4SiTe2S", "space_group": "P2/m", "property": "Bader charges", "method": {"name": "r²SCAN+rVV10, with Bader's analysis of the density", "program": "our DFT code", "known_error": "In our tests on over 100 crystals, our DFT code's and VASP's mean charges of an element differed by 0.01 e in the median, and by about 0.3 e at most, in perchlorates, where our DFT code's match a calculation with all the electrons."}, "notes": ["A Bader charge is not an oxidation state: in a salt it's usually smaller, and in an alloy it also counts how the atoms share the space.", "Our own script averages the atoms' charges, and gives any maximum of the density on a bond between two like atoms of a non-metal or metalloid to those atoms.", "Electrons between the atoms, as in an electride, count as an atom's unless the density has a maximum there.", "The values leave out spin–orbit coupling."], "values": {"mean_charges_e": {"La": 1.55, "Si": -1.96, "Te": -1.34, "S": -1.54}, "mean_basin_volumes_Å3": {"La": 24.0, "Si": 35.9, "Te": 41.9, "S": 30.4}}, "structure": {"cell": {"a": 7.552, "b": 4.392, "c": 7.848, "beta": 108.98}, "sites": [["La", "2m", 0.2579, 0, 0.7805], ["La", "2n", 0.2401, 0.5, 0.2218], ["Si", "1a", 0, 0, 0], ["Te", "1f", 0, 0.5, 0.5], ["Te", "1g", 0.5, 0, 0.5], ["S", "1e", 0.5, 0.5, 0]], "relaxed_in": "r²SCAN+rVV10", "starting_structure": "a calculated one from the Alexandria database"}, "ground_state": {"method": "r²SCAN+rVV10", "program": "our DFT code", "energy_above_hull_meV_per_atom": 11, "magnetic_order": "none"}, "run_times": {"this_property": ["Our DFT code, r²SCAN+rVV10 single point with Bader charges (8 atoms, 384 k-points): 17 s on 16 vCPUs (AMD EPYC)."]}}